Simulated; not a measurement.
{"formula": "Pd8AgSb2", "space_group": "Immm", "property": "relaxed structure and formation energy", "method": {"name": "r²SCAN", "program": "dft", "known_error": "On alloys and other crystals with few anions or none in our tests, it missed measured formation enthalpies by 0.05 eV per atom and volumes by 1.5% on average. Its competing phases and elements may have used any of our builds. Put on one zero, their energies agreed within 0.13 meV per atom in nine of ten, but about one magnetic run in fifty ended in another state."}, "notes": ["A learned potential took the relaxation's first steps, and DFT finished it. No distortion of lower symmetry was looked for, except any that an order of spins or orbitals brings, so the crystal may be unstable against one.", "The values with spin–orbit coupling rest on a further run, with no atom moved. All the others leave it out.", "The hull is built from a list of measured and predicted phases of these elements, in the same method. Most of those were relaxed by a learned potential and then loosely by DFT, which in a few left the potential's cell as it was.", "In our tests the cohesive energies of 22 transition metals missed by 0.4 eV per atom on average, and a compound carries its elements' errors in proportion.", "The states at the Fermi level are averaged over about 0.1 eV.", "A label such as Pd1 counts that element's sites, in the structure's order.", "The formation energy is relative to fcc Pd (ferromagnetic in r²SCAN, unlike the real metal; the moments lower that metal by about 10 meV per Pd atom), fcc Ag and rhombohedral Sb.", "Our list of phases has no other structure of this formula, so none was compared."], "values": {"formation_energy_eV_per_atom": -0.322, "energy_above_hull_meV_per_atom": 11, "cohesive_energy_eV_per_atom": 4.03, "band_gap_eV": 0.0, "states_at_fermi_level_per_eV_per_atom": 0.31, "unenhanced_sommerfeld_coefficient_mJ_per_K2_per_mol_of_atoms": 0.72, "density_g_per_cm3": 10.93, "volume_Å3_per_atom": 16.61, "magnetic_order": "none", "formation_energy_with_spin_orbit_eV_per_atom": -0.316, "band_gap_with_spin_orbit_eV": 0.0, "states_at_fermi_level_with_spin_orbit_per_eV_per_atom": 0.31, "dimensions_of_bonding": 3, "is_polar": false, "nearest_neighbours_Å": {"Pd–Sb": 2.68, "Pd–Ag": 2.76}, "neighbours": {"Pd1": "2 Sb at 2.68 Å, 7 Pd (2 at 2.81, 4 at 2.84 and 1 at 3.02 Å) and 2 Ag at 3.00 Å", "Pd2": "2 Ag at 2.76 Å, 8 Pd (4 at 2.81 and 4 at 2.88 Å) and 2 Sb at 2.87 Å [cuboctahedron]", "Pd3": "3 Sb (2 at 2.69 and 1 at 2.71 Å), 1 Ag at 2.77 Å and 8 Pd at 2.81 to 3.35 Å", "Ag": "12 Pd (4 at 2.76, 4 at 2.77 and 4 at 3.00 Å) [cuboctahedron]", "Sb": "10 Pd at 2.68 to 2.87 Å"}, "shortest_distances_of_other_pairs_Å": {"Ag–Sb": 3.77}, "lowest_mixture_of_other_formulas": [{"formula": "Pd5Sb", "space_group": "C2/m", "share_of_atoms": 0.497, "formation_energy_eV_per_atom": -0.315, "structure_is_by_analogy": true}, {"formula": "Pd20Sb7", "space_group": "R-3", "share_of_atoms": 0.382, "formation_energy_eV_per_atom": -0.439, "structure_is_from": "the Materials Project"}, {"formula": "PdAg3", "space_group": "P4/mmm", "share_of_atoms": 0.121, "formation_energy_eV_per_atom": -0.075, "structure_is_by_analogy": true}], "energy_above_that_mixture_meV_per_atom": 11}, "structure": {"cell": {"a": 4.168, "b": 7.326, "c": 11.969}, "sites": [["Pd", "4g", 0, 0.294, 0], ["Pd", "4i", 0, 0, 0.1506], ["Pd", "8l", 0, 0.2286, 0.3391], ["Ag", "2b", 0, 0.5, 0.5], ["Sb", "4j", 0.5, 0, 0.315]], "relaxed_in": "r²SCAN", "before_relaxation": {"source": "a calculated one from the Alexandria database", "space_group": "Immm", "cell": {"a": 4.196, "b": 7.389, "c": 12.116}, "sites": [["Pd", "4g", 0, 0.2949, 0], ["Pd", "4i", 0, 0, 0.151], ["Pd", "8l", 0, 0.2286, 0.339], ["Ag", "2b", 0, 0.5, 0.5], ["Sb", "4j", 0.5, 0, 0.315]]}}, "notes_on_the_results": {"notes": ["The relaxed crystal is itself among the listed phases, one from Alexandria.", "No lower state came from starting with parallel spins."]}, "run_times": {"relaxation_and_ground_state": ["The learned potential PET-MAD, first guess at the structure, which DFT may not use (11 atoms): 18 s on 4 vCPUs (AMD EPYC).", "r²SCAN single point, 5 runs (11 atoms): from 10 s (192 k-points, light settings) to 26 s (540 k-points) on 4 vCPUs (AMD EPYC), summing to 81 s.", "r²SCAN relaxation, 2 runs (11 atoms): 13 s (189 k-points, 6 steps) and 16 s (540 k-points, 4 steps) on 16 vCPUs (AMD EPYC).", "r²SCAN single point with band energies (11 atoms, 288 k-points, bands at 192 k-points): 16 s on 16 vCPUs (AMD EPYC).", "r²SCAN single point with density of states (11 atoms, 128 k-points, 1,024-point k-mesh for the density of states): 14 s on 16 vCPUs (AMD EPYC).", "r²SCAN+SOC single point with density of states (11 atoms, 128 k-points, 1,024-point k-mesh for the density of states): 49 s on 16 vCPUs (AMD EPYC).", "Together these used 35 vCPU-minutes."]}}